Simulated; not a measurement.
{"material": "amorphous Mg₂Pr₂O₅ on GaN", "family": "amorphous insulators on GaN and silicon carbide", "design": {"channel": "GaN", "host": "Pr", "guest": "Mg", "share": 0.5, "nitrogen": 0}, "what": "one periodic stack of amorphous Mg₂Pr₂O₅ and GaN(0001), with two interfaces", "formula": "Ga120Mg24Pr24H18N120O69", "method": "Quenched from the melt with the learned potential PET-MAD, and partly relaxed in r²SCAN (our DFT code) with the channel's inner planes held. The barriers use this stack's line-up, HSE06 edges for the channel, and dielectric-dependent PBE0 edges for the vibrating glass. The channel is two mirrored halves, whose backs are capped with hydrogen and face each other across a gap.", "check_against_measurements": {"summary": "Barriers for holes were compared with 18 photoemission values from three groups, mostly of simple oxides on GaN. A change of insulator within one group's values was 0.63 eV off, against 1.03 eV for predicting no change, but among the metal oxides alone it was hardly better than predicting no change. Barriers for electrons failed the same check (1.6 eV off, no better than no change), and oxynitrides, the interface's own dipole and the other properties are unchecked.", "properties": {"barrier for holes": {"bar": "missed, with an error in a change of 0.63 eV, where 0.5 was allowed and predicting no change gives 1.03", "least_change_taken_as_resolved": "0.65 eV"}}, "failed": {"barrier for electrons": "an error in a change of 1.63 eV, against a bar of 0.50 and 1.60 for predicting no change"}}, "known_limit": "Against 12 measured cases on GaN and SiC, ten of this method's conduction edges were within about 0.8 eV, as often high as low. MgO's was about 3 eV too low, and that of an oxide of Al and Ti 1.5 eV too high. So a change in the barrier for electrons between insulators was no better than predicting none. Where our DFT code holds a lanthanide's 4f shell in the core, it uses pslibrary's PAW files with an added f projector. That projector was set by agreement with VASP, so a repeat in VASP isn't wholly independent.", "caveats": ["The learned potential treated Pr as La. DFT has Pr with its 4f shell in the core, so the edges leave out any 4f levels.", "By our own rule, a cell is partly crystallised if its cations' strongest Bragg peak is over half a perfect crystal's. Glassy ones have 0.15 to 0.4 of it, and some lie between.", "The hybrid's gaps of these glasses can miss those of real films by about 2 eV either way. Silica's is 9.9 eV against a measured 8.9 (Afanas'ev and Stesmans, 2000), and MgO's barriers on GaN are 2.3 eV for holes and 0.1 for electrons, against a measured 1.2 and 2.8 (Supardan and colleagues, 2019)."], "against_photoemission": "This very pair wasn't compared. In the check's MgO on GaN, the insulator's conduction edge over the channel's valence edge is 2.91 eV below one group's measured value, and the barrier for holes is 1.12 eV above one group's measured value. This design may miss by another amount.", "quench_ps": 13.8, "partly_crystallised": false, "strongest_bragg_peak_of_the_cations": 0.316, "barriers_ev": {"electrons": 1.406, "holes": 0.6}, "r2scan_gap_at_one_k_point_ev": 1.911, "largest_force_left_ev_angstrom": 0.073, "structure_from_learned_potential": {"lattice_angstrom": [[9.567, 5.524, 0.0], [-9.567, 5.524, 0.0], [0.0, 0.0, 47.259]], "sites_fractional": [["Ga", 0.9973, 0.4963, 0.5864], ["Ga", 0.167, 0.8288, 0.5952], ["Ga", 0.0099, 0.9989, 0.5932], ["Ga", 0.1655, 0.3304, 0.5967], ["Ga", 0.3338, 0.6628, 0.5862], ["Ga", 0.336, 0.1614, 0.5962], ["Ga", 0.5065, 0.5072, 0.5933], ["Ga", 0.6751, 0.835, 0.5972], ["Ga", 0.4976, 0.9997, 0.5859], ["Ga", 0.6602, 0.3329, 0.5954], ["Ga", 0.838, 0.6693, 0.5946], ["Ga", 0.8251, 0.1637, 0.5958], ["N", 0.1666, 0.6623, 0.5788], ["N", 0.3289, 0.9939, 0.5793], ["N", 0.174, 0.1706, 0.5807], ["N", 0.3316, 0.4961, 0.5798], ["N", 0.5029, 0.8326, 0.5813], ["N", 0.4982, 0.3345, 0.5803], ["N", 0.6739, 0.6724, 0.5797], ["N", 0.8385, 0.0035, 0.5814], ["N", 0.6634, 0.168, 0.5797], ["N", 0.8308, 0.4974, 0.5804], ["N", 0.0043, 0.8295, 0.5793], ["N", 0.9963, 0.328, 0.581], ["Ga", 0.1664, 0.668, 0.5369], ["Ga", 0.3304, 0.0001, 0.5379], ["Ga", 0.1681, 0.1672, 0.5396], ["Ga", 0.3329, 0.4963, 0.5381], ["Ga", 0.5029, 0.8334, 0.5375], ["Ga", 0.4991, 0.3329, 0.5394], ["Ga", 0.668, 0.6678, 0.539], ["Ga", 0.8345, 0.0003, 0.5399], ["Ga", 0.669, 0.1696, 0.5381], ["Ga", 0.8306, 0.5, 0.5383], ["Ga", 0.9999, 0.8328, 0.5387], ["Ga", 1.0, 0.3302, 0.5386], ["N", 0.0, 0.5, 0.5252], ["N", 0.1667, 0.8333, 0.5252], ["N", 0.0, 0.0, 0.5252], ["N", 0.1667, 0.3333, 0.5252], ["N", 0.3333, 0.6667, 0.5252], ["N", 0.3333, 0.1667, 0.5252], ["N", 0.5, 0.5, 0.5252], ["N", 0.6667, 0.8333, 0.5252], ["N", 0.5, 0.0, 0.5252], ["N", 0.6667, 0.3333, 0.5252], ["N", 0.8333, 0.6667, 0.5252], ["N", 0.8333, 0.1667, 0.5252], ["Ga", 0.0, 0.5, 0.4838], ["Ga", 0.1667, 0.8333, 0.4838], ["Ga", 0.0, 0.0, 0.4838], ["Ga", 0.1667, 0.3333, 0.4838], ["Ga", 0.3333, 0.6667, 0.4838], ["Ga", 0.3333, 0.1667, 0.4838], ["Ga", 0.5, 0.5, 0.4838], ["Ga", 0.6667, 0.8333, 0.4838], ["Ga", 0.5, 0.0, 0.4838], ["Ga", 0.6667, 0.3333, 0.4838], ["Ga", 0.8333, 0.6667, 0.4838], ["Ga", 0.8333, 0.1667, 0.4838], ["N", 0.1667, 0.6667, 0.4702], ["N", 0.3333, 1.0, 0.4702], ["N", 0.1667, 0.1667, 0.4702], ["N", 0.3333, 0.5, 0.4702], ["N", 0.5, 0.8333, 0.4702], ["N", 0.5, 0.3333, 0.4702], ["N", 0.6667, 0.6667, 0.4702], ["N", 0.8333, 1.0, 0.4702], ["N", 0.6667, 0.1667, 0.4702], ["N", 0.8333, 0.5, 0.4702], ["N", 0.0, 0.8333, 0.4702], ["N", 1.0, 0.3333, 0.4702], ["Ga", 0.1667, 0.6667, 0.4288], ["Ga", 0.3333, 1.0, 0.4288], ["Ga", 0.1667, 0.1667, 0.4288], ["Ga", 0.3333, 0.5, 0.4288], ["Ga", 0.5, 0.8333, 0.4288], ["Ga", 0.5, 0.3333, 0.4288], ["Ga", 0.6667, 0.6667, 0.4288], ["Ga", 0.8333, 1.0, 0.4288], ["Ga", 0.6667, 0.1667, 0.4288], ["Ga", 0.8333, 0.5, 0.4288], ["Ga", 0.0, 0.8333, 0.4288], ["Ga", 1.0, 0.3333, 0.4288], ["N", 0.0, 0.5, 0.4153], ["N", 0.1667, 0.8333, 0.4153], ["N", 0.0, 0.0, 0.4153], ["N", 0.1667, 0.3333, 0.4153], ["N", 0.3333, 0.6667, 0.4153], ["N", 0.3333, 0.1667, 0.4153], ["N", 0.5, 0.5, 0.4153], ["N", 0.6667, 0.8333, 0.4153], ["N", 0.5, 0.0, 0.4153], ["N", 0.6667, 0.3333, 0.4153], ["N", 0.8333, 0.6667, 0.4153], ["N", 0.8333, 0.1667, 0.4153], ["Ga", 0.0, 0.5, 0.3739], ["Ga", 0.1667, 0.8333, 0.3739], ["Ga", 0.0, 0.0, 0.3739], ["Ga", 0.1667, 0.3333, 0.3739], ["Ga", 0.3333, 0.6667, 0.3739], ["Ga", 0.3333, 0.1667, 0.3739], ["Ga", 0.5, 0.5, 0.3739], ["Ga", 0.6667, 0.8333, 0.3739], ["Ga", 0.5, 0.0, 0.3739], ["Ga", 0.6667, 0.3333, 0.3739], ["Ga", 0.8333, 0.6667, 0.3739], ["Ga", 0.8333, 0.1667, 0.3739], ["N", 0.1667, 0.6667, 0.3603], ["N", 0.3333, 1.0, 0.3603], ["N", 0.1667, 0.1667, 0.3603], ["N", 0.3333, 0.5, 0.3603], ["N", 0.5, 0.8333, 0.3603], ["N", 0.5, 0.3333, 0.3603], ["N", 0.6667, 0.6667, 0.3603], ["N", 0.8333, 1.0, 0.3603], ["N", 0.6667, 0.1667, 0.3603], ["N", 0.8333, 0.5, 0.3603], ["N", 0.0, 0.8333, 0.3603], ["N", 1.0, 0.3333, 0.3603], ["H", 0.3333, 1.0, 0.3387], ["H", 0.1667, 0.1667, 0.3387], ["H", 0.3333, 0.5, 0.3387], ["H", 0.5, 0.8333, 0.3387], ["H", 0.6667, 0.6667, 0.3387], ["H", 0.6667, 0.1667, 0.3387], ["H", 0.8333, 0.5, 0.3387], ["H", 0.0, 0.8333, 0.3387], ["H", 1.0, 0.3333, 0.3387], ["Ga", 0.0002, 0.4983, 0.9983], ["Ga", 0.1599, 0.8276, 0.0033], ["Ga", 0.9987, 0.0006, 0.9985], ["Ga", 0.1623, 0.3292, 0.0014], ["Ga", 0.3417, 0.6574, 0.0], ["Ga", 0.3299, 0.1621, 0.0006], ["Ga", 0.507, 0.5011, 0.0003], ["Ga", 0.6653, 0.8387, 0.9989], ["Ga", 0.4897, 0.9926, 0.9994], ["Ga", 0.6599, 0.3236, 0.9989], ["Ga", 0.8331, 0.6706, 0.0109], ["Ga", 0.8255, 0.1596, 0.9968], ["N", 0.17, 0.6609, 0.0129], ["N", 0.3277, 0.9958, 0.0147], ["N", 0.164, 0.1627, 0.0139], ["N", 0.3357, 0.4918, 0.0144], ["N", 0.4982, 0.8311, 0.0138], ["N", 0.4987, 0.3301, 0.0135], ["N", 0.6658, 0.6722, 0.0145], ["N", 0.8332, 0.0, 0.0129], ["N", 0.6613, 0.1601, 0.0128], ["N", 0.8301, 0.4985, 0.0125], ["N", 0.9982, 0.837, 0.0162], ["N", 0.9918, 0.329, 0.0126], ["Ga", 0.1677, 0.6651, 0.0546], ["Ga", 0.334, 0.0005, 0.0554], ["Ga", 0.1664, 0.166, 0.0549], ["Ga", 0.3333, 0.4989, 0.0553], ["Ga", 0.4998, 0.8335, 0.0548], ["Ga", 0.4997, 0.3327, 0.0548], ["Ga", 0.6634, 0.6677, 0.0563], ["Ga", 0.8337, 0.0006, 0.0542], ["Ga", 0.6665, 0.1652, 0.0542], ["Ga", 0.8331, 0.4964, 0.0555], ["Ga", 0.0024, 0.8372, 0.0571], ["Ga", 0.9981, 0.3318, 0.0542], ["N", 0.0, 0.5, 0.0685], ["N", 0.1667, 0.8333, 0.0685], ["N", 0.0, 0.0, 0.0685], ["N", 0.1667, 0.3333, 0.0685], ["N", 0.3333, 0.6667, 0.0685], ["N", 0.3333, 0.1667, 0.0685], ["N", 0.5, 0.5, 0.0685], ["N", 0.6667, 0.8333, 0.0685], ["N", 0.5, 0.0, 0.0685], ["N", 0.6667, 0.3333, 0.0685], ["N", 0.8333, 0.6667, 0.0685], ["N", 0.8333, 0.1667, 0.0685], ["Ga", 0.0, 0.5, 0.1099], ["Ga", 0.1667, 0.8333, 0.1099], ["Ga", 0.0, 0.0, 0.1099], ["Ga", 0.1667, 0.3333, 0.1099], ["Ga", 0.3333, 0.6667, 0.1099], ["Ga", 0.3333, 0.1667, 0.1099], ["Ga", 0.5, 0.5, 0.1099], ["Ga", 0.6667, 0.8333, 0.1099], ["Ga", 0.5, 0.0, 0.1099], ["Ga", 0.6667, 0.3333, 0.1099], ["Ga", 0.8333, 0.6667, 0.1099], ["Ga", 0.8333, 0.1667, 0.1099], ["N", 0.1667, 0.6667, 0.1235], ["N", 0.3333, 1.0, 0.1235], ["N", 0.1667, 0.1667, 0.1235], ["N", 0.3333, 0.5, 0.1235], ["N", 0.5, 0.8333, 0.1235], ["N", 0.5, 0.3333, 0.1235], ["N", 0.6667, 0.6667, 0.1235], ["N", 0.8333, 1.0, 0.1235], ["N", 0.6667, 0.1667, 0.1235], ["N", 0.8333, 0.5, 0.1235], ["N", 0.0, 0.8333, 0.1235], ["N", 1.0, 0.3333, 0.1235], ["Ga", 0.1667, 0.6667, 0.1649], ["Ga", 0.3333, 1.0, 0.1649], ["Ga", 0.1667, 0.1667, 0.1649], ["Ga", 0.3333, 0.5, 0.1649], ["Ga", 0.5, 0.8333, 0.1649], ["Ga", 0.5, 0.3333, 0.1649], ["Ga", 0.6667, 0.6667, 0.1649], ["Ga", 0.8333, 1.0, 0.1649], ["Ga", 0.6667, 0.1667, 0.1649], ["Ga", 0.8333, 0.5, 0.1649], ["Ga", 0.0, 0.8333, 0.1649], ["Ga", 1.0, 0.3333, 0.1649], ["N", 0.0, 0.5, 0.1784], ["N", 0.1667, 0.8333, 0.1784], ["N", 0.0, 0.0, 0.1784], ["N", 0.1667, 0.3333, 0.1784], ["N", 0.3333, 0.6667, 0.1784], ["N", 0.3333, 0.1667, 0.1784], ["N", 0.5, 0.5, 0.1784], ["N", 0.6667, 0.8333, 0.1784], ["N", 0.5, 0.0, 0.1784], ["N", 0.6667, 0.3333, 0.1784], ["N", 0.8333, 0.6667, 0.1784], ["N", 0.8333, 0.1667, 0.1784], ["Ga", 0.0, 0.5, 0.2198], ["Ga", 0.1667, 0.8333, 0.2198], ["Ga", 0.0, 0.0, 0.2198], ["Ga", 0.1667, 0.3333, 0.2198], ["Ga", 0.3333, 0.6667, 0.2198], ["Ga", 0.3333, 0.1667, 0.2198], ["Ga", 0.5, 0.5, 0.2198], ["Ga", 0.6667, 0.8333, 0.2198], ["Ga", 0.5, 0.0, 0.2198], ["Ga", 0.6667, 0.3333, 0.2198], ["Ga", 0.8333, 0.6667, 0.2198], ["Ga", 0.8333, 0.1667, 0.2198], ["N", 0.1667, 0.6667, 0.2334], ["N", 0.3333, 1.0, 0.2334], ["N", 0.1667, 0.1667, 0.2334], ["N", 0.3333, 0.5, 0.2334], ["N", 0.5, 0.8333, 0.2334], ["N", 0.5, 0.3333, 0.2334], ["N", 0.6667, 0.6667, 0.2334], ["N", 0.8333, 1.0, 0.2334], ["N", 0.6667, 0.1667, 0.2334], ["N", 0.8333, 0.5, 0.2334], ["N", 0.0, 0.8333, 0.2334], ["N", 1.0, 0.3333, 0.2334], ["H", 0.3333, 1.0, 0.255], ["H", 0.1667, 0.1667, 0.255], ["H", 0.3333, 0.5, 0.255], ["H", 0.5, 0.8333, 0.255], ["H", 0.6667, 0.6667, 0.255], ["H", 0.6667, 0.1667, 0.255], ["H", 0.8333, 0.5, 0.255], ["H", 0.0, 0.8333, 0.255], ["H", 1.0, 0.3333, 0.255], ["O", 0.4731, 0.5445, 0.903], ["Pr", 0.9051, 0.0481, 0.656], ["Pr", 0.9681, 0.839, 0.8874], ["Pr", 0.3222, 0.2535, 0.8718], ["Mg", 0.7755, 0.4936, 0.6555], ["O", 0.202, 0.5839, 0.6813], ["O", 0.1461, 0.021, 0.7256], ["O", 0.8959, 0.3054, 0.8862], ["Pr", 0.9843, 0.1697, 0.8626], ["O", 0.8177, 0.3219, 0.7626], ["O", 0.373, 0.1454, 0.633], ["Mg", 0.1609, 0.1948, 0.7891], ["Pr", 0.6756, 0.2913, 0.8789], ["O", 0.0987, 0.0365, 0.8602], ["Pr", 0.3837, 0.944, 0.8812], ["Mg", 0.7012, 0.6942, 0.6533], ["Mg", 0.2656, 0.7707, 0.6649], ["O", 0.138, 0.8118, 0.6876], ["O", 0.3451, 0.3956, 0.7015], ["Pr", 0.9915, 0.3195, 0.932], ["O", 0.6911, 0.8495, 0.635], ["O", 0.1555, 0.3246, 0.963], ["O", 0.0033, 0.9904, 0.9597], ["O", 0.4614, 0.9818, 0.9609], ["O", 0.9505, 0.6218, 0.7855], ["Mg", 0.4595, 0.2572, 0.82], ["O", 0.9036, 0.443, 0.6728], ["O", 0.3667, 0.6378, 0.9618], ["O", 0.6209, 0.9757, 0.7763], ["O", 0.6438, 0.5247, 0.6784], ["O", 0.6174, 0.471, 0.7448], ["Pr", 0.4015, 0.3436, 0.6568], ["O", 0.4716, 0.6441, 0.7303], ["Mg", 0.3479, 0.7505, 0.8225], ["O", 0.0568, 0.374, 0.8308], ["O", 0.9337, 0.7334, 0.7351], ["O", 0.7985, 0.0276, 0.8326], ["O", 0.6579, 0.3245, 0.9599], ["Pr", 0.7943, 0.5524, 0.9451], ["Pr", 0.584, 0.2442, 0.7415], ["Mg", 0.4984, 0.1627, 0.9409], ["O", 0.9763, 0.188, 0.7803], ["Pr", 0.5973, 0.1419, 0.6635], ["Mg", 0.6142, 0.9865, 0.9392], ["Mg", 0.6407, 0.5608, 0.8852], ["O", 0.7492, 0.7218, 0.8599], ["O", 0.1902, 0.8994, 0.9113], ["O", 0.3092, 0.2937, 0.7611], ["Pr", 0.9146, 0.2106, 0.7309], ["O", 0.1556, 0.3367, 0.6348], ["O", 0.5788, 0.0899, 0.908], ["Pr", 0.2362, 0.726, 0.9421], ["Pr", 0.8221, 0.9339, 0.7856], ["O", 0.0114, 0.2357, 0.6888], ["O", 0.0341, 0.7436, 0.8498], ["Mg", 0.0632, 0.398, 0.6637], ["O", 0.2688, 0.8587, 0.8043], ["O", 0.17, 0.2932, 0.9], ["O", 0.5165, 0.5413, 0.6307], ["Pr", 0.3472, 0.3592, 0.9387], ["Mg", 0.3007, 0.9822, 0.7051], ["Pr", 0.1345, 0.8686, 0.7638], ["Mg", 0.3402, 0.6038, 0.8931], ["Pr", 0.0378, 0.5267, 0.8645], ["O", 0.9924, 0.5085, 0.9593], ["O", 0.4357, 0.9212, 0.6831], ["O", 0.8518, 0.9959, 0.8983], ["O", 0.4975, 0.9037, 0.8442], ["O", 0.557, 0.5263, 0.9623], ["O", 0.569, 0.4088, 0.8511], ["Pr", 0.0138, 0.595, 0.7073], ["Mg", 0.2756, 0.5206, 0.7121], ["O", 0.6619, 0.8536, 0.9599], ["O", 0.3701, 0.096, 0.8475], ["O", 0.1126, 0.8063, 0.9662], ["O", 0.5391, 0.1872, 0.7922], ["O", 0.6832, 0.1355, 0.7109], ["Pr", 0.7564, 0.1934, 0.8055], ["Mg", 0.2799, 0.2213, 0.7224], ["O", 0.4705, 0.7993, 0.9081], ["O", 0.795, 0.5169, 0.8967], ["O", 0.8091, 0.3893, 0.8345], ["O", 0.818, 0.9567, 0.7356], ["Mg", 0.9429, 0.8921, 0.7153], ["O", 0.4325, 0.1899, 0.7008], ["Pr", 0.4562, 0.5221, 0.7729], ["O", 0.4634, 0.2599, 0.9078], ["Mg", 0.836, 0.927, 0.9384], ["O", 0.6516, 0.3351, 0.6336], ["O", 0.1711, 0.7907, 0.6317], ["O", 0.0789, 0.9879, 0.7964], ["Mg", 0.1671, 0.9426, 0.8304], ["O", 0.8507, 0.6664, 0.6332], ["Mg", 0.5514, 0.6808, 0.9386], ["Pr", 0.8024, 0.5972, 0.8261], ["Pr", 0.5543, 0.8954, 0.7256], ["O", 0.8067, 0.1359, 0.9578], ["O", 0.7835, 0.153, 0.6335], ["Mg", 0.4463, 0.9829, 0.7848], ["O", 0.3817, 0.9623, 0.7443], ["O", 0.3057, 0.3166, 0.8207], ["O", 0.0432, 0.9906, 0.6305], ["O", 0.308, 0.5899, 0.7964], ["Mg", 0.2587, 0.463, 0.8286], ["Mg", 0.1645, 0.9791, 0.9472], ["Mg", 0.5478, 0.5259, 0.7114], ["O", 0.1543, 0.5595, 0.9071], ["Mg", 0.0283, 0.8291, 0.6528], ["O", 0.8762, 0.8454, 0.6773], ["Mg", 0.7959, 0.6098, 0.7607], ["Pr", 0.0522, 0.4813, 0.7834], ["O", 0.7671, 0.7286, 0.923], ["Pr", 0.6517, 0.8627, 0.8689], ["O", 0.3282, 0.1527, 0.9611], ["O", 0.1134, 0.481, 0.7378], ["O", 0.2907, 0.6147, 0.8544], ["O", 0.7081, 0.6763, 0.7893]]}, "structure_after_r2scan": {"lattice_angstrom": [[9.567, 5.524, 0.0], [-9.567, 5.524, 0.0], [0.0, 0.0, 47.259]], "sites_fractional": [["Ga", 0.9977, 0.4974, 0.587], ["Ga", 0.1694, 0.8321, 0.5952], ["Ga", 0.0109, 0.9999, 0.5927], ["Ga", 0.1628, 0.3296, 0.5963], ["Ga", 0.3341, 0.6643, 0.5878], ["Ga", 0.3338, 0.1649, 0.5966], ["Ga", 0.5066, 0.509, 0.5941], ["Ga", 0.6789, 0.8374, 0.5976], ["Ga", 0.4976, 0.0016, 0.5876], ["Ga", 0.6589, 0.3334, 0.5966], ["Ga", 0.8401, 0.6715, 0.5948], ["Ga", 0.8261, 0.165, 0.5963], ["N", 0.1671, 0.6637, 0.5791], ["N", 0.3307, 0.9979, 0.5794], ["N", 0.1738, 0.1724, 0.58], ["N", 0.331, 0.4973, 0.5803], ["N", 0.504, 0.8342, 0.5819], ["N", 0.4995, 0.337, 0.5806], ["N", 0.675, 0.6738, 0.58], ["N", 0.84, 0.0057, 0.5811], ["N", 0.6639, 0.1695, 0.5804], ["N", 0.8305, 0.498, 0.5809], ["N", 0.0058, 0.8305, 0.5791], ["N", 0.995, 0.3292, 0.5804], ["Ga", 0.1666, 0.6679, 0.5374], ["Ga", 0.3311, 0.0006, 0.5384], ["Ga", 0.1685, 0.1677, 0.5395], ["Ga", 0.3328, 0.4968, 0.5387], ["Ga", 0.5029, 0.8338, 0.5382], ["Ga", 0.4994, 0.3333, 0.5399], ["Ga", 0.6683, 0.668, 0.5395], ["Ga", 0.8348, 0.0008, 0.54], ["Ga", 0.6686, 0.1696, 0.5387], ["Ga", 0.8304, 0.4999, 0.5389], ["Ga", 0.0001, 0.8328, 0.5388], ["Ga", 0.9996, 0.3305, 0.5388], ["N", 0.0, 0.5, 0.5252], ["N", 0.1667, 0.8333, 0.5252], ["N", 0.0, 0.0, 0.5252], ["N", 0.1667, 0.3333, 0.5252], ["N", 0.3333, 0.6667, 0.5252], ["N", 0.3333, 0.1667, 0.5252], ["N", 0.5, 0.5, 0.5252], ["N", 0.6667, 0.8333, 0.5252], ["N", 0.5, 0.0, 0.5252], ["N", 0.6667, 0.3333, 0.5252], ["N", 0.8333, 0.6667, 0.5252], ["N", 0.8333, 0.1667, 0.5252], ["Ga", 0.0, 0.5, 0.4838], ["Ga", 0.1667, 0.8333, 0.4838], ["Ga", 0.0, 0.0, 0.4838], ["Ga", 0.1667, 0.3333, 0.4838], ["Ga", 0.3333, 0.6667, 0.4838], ["Ga", 0.3333, 0.1667, 0.4838], ["Ga", 0.5, 0.5, 0.4838], ["Ga", 0.6667, 0.8333, 0.4838], ["Ga", 0.5, 0.0, 0.4838], ["Ga", 0.6667, 0.3333, 0.4838], ["Ga", 0.8333, 0.6667, 0.4838], ["Ga", 0.8333, 0.1667, 0.4838], ["N", 0.1667, 0.6667, 0.4702], ["N", 0.3333, 1.0, 0.4702], ["N", 0.1667, 0.1667, 0.4702], ["N", 0.3333, 0.5, 0.4702], ["N", 0.5, 0.8333, 0.4702], ["N", 0.5, 0.3333, 0.4702], ["N", 0.6667, 0.6667, 0.4702], ["N", 0.8333, 1.0, 0.4702], ["N", 0.6667, 0.1667, 0.4702], ["N", 0.8333, 0.5, 0.4702], ["N", 0.0, 0.8333, 0.4702], ["N", 1.0, 0.3333, 0.4702], ["Ga", 0.1667, 0.6667, 0.4288], ["Ga", 0.3333, 1.0, 0.4288], ["Ga", 0.1667, 0.1667, 0.4288], ["Ga", 0.3333, 0.5, 0.4288], ["Ga", 0.5, 0.8333, 0.4288], ["Ga", 0.5, 0.3333, 0.4288], ["Ga", 0.6667, 0.6667, 0.4288], ["Ga", 0.8333, 1.0, 0.4288], ["Ga", 0.6667, 0.1667, 0.4288], ["Ga", 0.8333, 0.5, 0.4288], ["Ga", 0.0, 0.8333, 0.4288], ["Ga", 1.0, 0.3333, 0.4288], ["N", 0.0, 0.5, 0.4153], ["N", 0.1667, 0.8333, 0.4153], ["N", 0.0, 0.0, 0.4153], ["N", 0.1667, 0.3333, 0.4153], ["N", 0.3333, 0.6667, 0.4153], ["N", 0.3333, 0.1667, 0.4153], ["N", 0.5, 0.5, 0.4153], ["N", 0.6667, 0.8333, 0.4153], ["N", 0.5, 0.0, 0.4153], ["N", 0.6667, 0.3333, 0.4153], ["N", 0.8333, 0.6667, 0.4153], ["N", 0.8333, 0.1667, 0.4153], ["Ga", 0.0, 0.5, 0.3739], ["Ga", 0.1667, 0.8333, 0.3739], ["Ga", 0.0, 0.0, 0.3739], ["Ga", 0.1667, 0.3333, 0.3739], ["Ga", 0.3333, 0.6667, 0.3739], ["Ga", 0.3333, 0.1667, 0.3739], ["Ga", 0.5, 0.5, 0.3739], ["Ga", 0.6667, 0.8333, 0.3739], ["Ga", 0.5, 0.0, 0.3739], ["Ga", 0.6667, 0.3333, 0.3739], ["Ga", 0.8333, 0.6667, 0.3739], ["Ga", 0.8333, 0.1667, 0.3739], ["N", 0.1667, 0.6667, 0.3603], ["N", 0.3333, 1.0, 0.3603], ["N", 0.1667, 0.1667, 0.3603], ["N", 0.3333, 0.5, 0.3603], ["N", 0.5, 0.8333, 0.3603], ["N", 0.5, 0.3333, 0.3603], ["N", 0.6667, 0.6667, 0.3603], ["N", 0.8333, 1.0, 0.3603], ["N", 0.6667, 0.1667, 0.3603], ["N", 0.8333, 0.5, 0.3603], ["N", 0.0, 0.8333, 0.3603], ["N", 1.0, 0.3333, 0.3603], ["H", 0.3333, 1.0, 0.3387], ["H", 0.1667, 0.1667, 0.3387], ["H", 0.3333, 0.5, 0.3387], ["H", 0.5, 0.8333, 0.3387], ["H", 0.6667, 0.6667, 0.3387], ["H", 0.6667, 0.1667, 0.3387], ["H", 0.8333, 0.5, 0.3387], ["H", 0.0, 0.8333, 0.3387], ["H", 1.0, 0.3333, 0.3387], ["Ga", 0.0028, 0.502, 0.9981], ["Ga", 0.1616, 0.8299, 0.003], ["Ga", 0.0012, 0.0032, 0.9987], ["Ga", 0.1645, 0.3313, 0.0005], ["Ga", 0.3437, 0.6596, 0.9994], ["Ga", 0.3324, 0.1658, 0.0003], ["Ga", 0.5097, 0.504, 1.0], ["Ga", 0.667, 0.842, 0.9987], ["Ga", 0.4918, 0.9955, 0.9989], ["Ga", 0.6631, 0.3272, 0.9983], ["Ga", 0.8346, 0.6727, 0.0108], ["Ga", 0.8291, 0.1626, 0.9957], ["N", 0.1724, 0.6637, 0.0128], ["N", 0.3298, 0.9988, 0.0144], ["N", 0.1664, 0.1657, 0.0139], ["N", 0.3379, 0.4942, 0.0141], ["N", 0.4995, 0.8337, 0.0136], ["N", 0.5017, 0.3331, 0.0134], ["N", 0.6676, 0.675, 0.0145], ["N", 0.8354, 0.0031, 0.0128], ["N", 0.6642, 0.1626, 0.0122], ["N", 0.8325, 0.5009, 0.0127], ["N", 0.0001, 0.8391, 0.0162], ["N", 0.9945, 0.3319, 0.0122], ["Ga", 0.1681, 0.6654, 0.0543], ["Ga", 0.3343, 0.0009, 0.0551], ["Ga", 0.1668, 0.1666, 0.0547], ["Ga", 0.3334, 0.499, 0.0548], ["Ga", 0.4997, 0.8338, 0.0545], ["Ga", 0.5, 0.333, 0.0545], ["Ga", 0.6634, 0.6681, 0.0561], ["Ga", 0.8339, 0.0012, 0.0539], ["Ga", 0.6668, 0.1653, 0.0537], ["Ga", 0.8332, 0.4965, 0.0553], ["Ga", 0.0027, 0.8375, 0.0569], ["Ga", 0.9983, 0.3319, 0.0538], ["N", 0.0, 0.5, 0.0685], ["N", 0.1667, 0.8333, 0.0685], ["N", 0.0, 0.0, 0.0685], ["N", 0.1667, 0.3333, 0.0685], ["N", 0.3333, 0.6667, 0.0685], ["N", 0.3333, 0.1667, 0.0685], ["N", 0.5, 0.5, 0.0685], ["N", 0.6667, 0.8333, 0.0685], ["N", 0.5, 0.0, 0.0685], ["N", 0.6667, 0.3333, 0.0685], ["N", 0.8333, 0.6667, 0.0685], ["N", 0.8333, 0.1667, 0.0685], ["Ga", 0.0, 0.5, 0.1099], ["Ga", 0.1667, 0.8333, 0.1099], ["Ga", 0.0, 0.0, 0.1099], ["Ga", 0.1667, 0.3333, 0.1099], ["Ga", 0.3333, 0.6667, 0.1099], ["Ga", 0.3333, 0.1667, 0.1099], ["Ga", 0.5, 0.5, 0.1099], ["Ga", 0.6667, 0.8333, 0.1099], ["Ga", 0.5, 0.0, 0.1099], ["Ga", 0.6667, 0.3333, 0.1099], ["Ga", 0.8333, 0.6667, 0.1099], ["Ga", 0.8333, 0.1667, 0.1099], ["N", 0.1667, 0.6667, 0.1235], ["N", 0.3333, 1.0, 0.1235], ["N", 0.1667, 0.1667, 0.1235], ["N", 0.3333, 0.5, 0.1235], ["N", 0.5, 0.8333, 0.1235], ["N", 0.5, 0.3333, 0.1235], ["N", 0.6667, 0.6667, 0.1235], ["N", 0.8333, 1.0, 0.1235], ["N", 0.6667, 0.1667, 0.1235], ["N", 0.8333, 0.5, 0.1235], ["N", 0.0, 0.8333, 0.1235], ["N", 1.0, 0.3333, 0.1235], ["Ga", 0.1667, 0.6667, 0.1649], ["Ga", 0.3333, 1.0, 0.1649], ["Ga", 0.1667, 0.1667, 0.1649], ["Ga", 0.3333, 0.5, 0.1649], ["Ga", 0.5, 0.8333, 0.1649], ["Ga", 0.5, 0.3333, 0.1649], ["Ga", 0.6667, 0.6667, 0.1649], ["Ga", 0.8333, 1.0, 0.1649], ["Ga", 0.6667, 0.1667, 0.1649], ["Ga", 0.8333, 0.5, 0.1649], ["Ga", 0.0, 0.8333, 0.1649], ["Ga", 1.0, 0.3333, 0.1649], ["N", 0.0, 0.5, 0.1784], ["N", 0.1667, 0.8333, 0.1784], ["N", 0.0, 0.0, 0.1784], ["N", 0.1667, 0.3333, 0.1784], ["N", 0.3333, 0.6667, 0.1784], ["N", 0.3333, 0.1667, 0.1784], ["N", 0.5, 0.5, 0.1784], ["N", 0.6667, 0.8333, 0.1784], ["N", 0.5, 0.0, 0.1784], ["N", 0.6667, 0.3333, 0.1784], ["N", 0.8333, 0.6667, 0.1784], ["N", 0.8333, 0.1667, 0.1784], ["Ga", 0.0, 0.5, 0.2198], ["Ga", 0.1667, 0.8333, 0.2198], ["Ga", 0.0, 0.0, 0.2198], ["Ga", 0.1667, 0.3333, 0.2198], ["Ga", 0.3333, 0.6667, 0.2198], ["Ga", 0.3333, 0.1667, 0.2198], ["Ga", 0.5, 0.5, 0.2198], ["Ga", 0.6667, 0.8333, 0.2198], ["Ga", 0.5, 0.0, 0.2198], ["Ga", 0.6667, 0.3333, 0.2198], ["Ga", 0.8333, 0.6667, 0.2198], ["Ga", 0.8333, 0.1667, 0.2198], ["N", 0.1667, 0.6667, 0.2334], ["N", 0.3333, 1.0, 0.2334], ["N", 0.1667, 0.1667, 0.2334], ["N", 0.3333, 0.5, 0.2334], ["N", 0.5, 0.8333, 0.2334], ["N", 0.5, 0.3333, 0.2334], ["N", 0.6667, 0.6667, 0.2334], ["N", 0.8333, 1.0, 0.2334], ["N", 0.6667, 0.1667, 0.2334], ["N", 0.8333, 0.5, 0.2334], ["N", 0.0, 0.8333, 0.2334], ["N", 1.0, 0.3333, 0.2334], ["H", 0.3333, 1.0, 0.255], ["H", 0.1667, 0.1667, 0.255], ["H", 0.3333, 0.5, 0.255], ["H", 0.5, 0.8333, 0.255], ["H", 0.6667, 0.6667, 0.255], ["H", 0.6667, 0.1667, 0.255], ["H", 0.8333, 0.5, 0.255], ["H", 0.0, 0.8333, 0.255], ["H", 1.0, 0.3333, 0.255], ["O", 0.4795, 0.5545, 0.9034], ["Pr", 0.9298, 0.0694, 0.6552], ["Pr", 0.9722, 0.8509, 0.8878], ["Pr", 0.3323, 0.2667, 0.871], ["Mg", 0.791, 0.5041, 0.6554], ["O", 0.2186, 0.5954, 0.6798], ["O", 0.1711, 0.0388, 0.7261], ["O", 0.9001, 0.3132, 0.8861], ["Pr", 0.9941, 0.1829, 0.8634], ["O", 0.8409, 0.344, 0.7633], ["O", 0.3703, 0.1554, 0.6332], ["Mg", 0.1803, 0.2093, 0.7892], ["Pr", 0.681, 0.3051, 0.8791], ["O", 0.11, 0.051, 0.8612], ["Pr", 0.3903, 0.9537, 0.8807], ["Mg", 0.7285, 0.7159, 0.6548], ["Mg", 0.2875, 0.7871, 0.6651], ["O", 0.1612, 0.8285, 0.6876], ["O", 0.3661, 0.4104, 0.7023], ["Pr", 0.0023, 0.3354, 0.9313], ["O", 0.7104, 0.8598, 0.6349], ["O", 0.1602, 0.3278, 0.9623], ["O", 0.0087, 0.9953, 0.9601], ["O", 0.4628, 0.9865, 0.9603], ["O", 0.9699, 0.6439, 0.7868], ["Mg", 0.4725, 0.2705, 0.8198], ["O", 0.9122, 0.448, 0.6734], ["O", 0.3691, 0.6429, 0.9613], ["O", 0.6435, 0.9951, 0.7774], ["O", 0.6651, 0.5435, 0.6785], ["O", 0.6402, 0.4882, 0.7448], ["Pr", 0.4369, 0.3556, 0.6591], ["O", 0.4907, 0.6617, 0.7308], ["Mg", 0.3567, 0.7588, 0.8227], ["O", 0.0568, 0.3849, 0.8289], ["O", 0.9578, 0.7478, 0.7347], ["O", 0.813, 0.0415, 0.8328], ["O", 0.6637, 0.3314, 0.9596], ["Pr", 0.8018, 0.5628, 0.9448], ["Pr", 0.6037, 0.2605, 0.7447], ["Mg", 0.5036, 0.1718, 0.9402], ["O", 0.9987, 0.2046, 0.78], ["Pr", 0.6254, 0.1587, 0.6683], ["Mg", 0.6125, 0.9889, 0.9377], ["Mg", 0.6459, 0.5716, 0.8851], ["O", 0.7544, 0.7347, 0.8602], ["O", 0.1947, 0.904, 0.9112], ["O", 0.3437, 0.3041, 0.7632], ["Pr", 0.9296, 0.2232, 0.7325], ["O", 0.1307, 0.3224, 0.6337], ["O", 0.5824, 0.0988, 0.9072], ["Pr", 0.2426, 0.7357, 0.9415], ["Pr", 0.8404, 0.9514, 0.7866], ["O", 0.024, 0.2439, 0.6894], ["O", 0.0374, 0.7516, 0.8506], ["Mg", 0.0737, 0.4066, 0.6645], ["O", 0.2811, 0.8694, 0.8047], ["O", 0.1845, 0.318, 0.8989], ["O", 0.5169, 0.5471, 0.6311], ["Pr", 0.3557, 0.3687, 0.9381], ["Mg", 0.3233, 0.9981, 0.706], ["Pr", 0.1547, 0.8861, 0.7645], ["Mg", 0.3402, 0.6057, 0.8929], ["Pr", 0.0407, 0.5352, 0.8641], ["O", 0.9968, 0.5154, 0.9592], ["O", 0.459, 0.9367, 0.6843], ["O", 0.8608, 0.0096, 0.8983], ["O", 0.5061, 0.913, 0.8435], ["O", 0.5623, 0.5328, 0.9622], ["O", 0.5766, 0.4222, 0.8515], ["Pr", 0.0342, 0.61, 0.7068], ["Mg", 0.296, 0.5377, 0.7112], ["O", 0.6637, 0.8611, 0.96], ["O", 0.3812, 0.1081, 0.8473], ["O", 0.1138, 0.81, 0.966], ["O", 0.5626, 0.2037, 0.7939], ["O", 0.7044, 0.1538, 0.7139], ["Pr", 0.7856, 0.2177, 0.8064], ["Mg", 0.306, 0.2382, 0.7237], ["O", 0.4762, 0.8094, 0.908], ["O", 0.802, 0.5287, 0.8973], ["O", 0.8142, 0.4043, 0.8359], ["O", 0.8336, 0.9704, 0.7364], ["Mg", 0.9652, 0.9107, 0.7158], ["O", 0.4606, 0.2074, 0.7009], ["Pr", 0.4785, 0.5421, 0.7731], ["O", 0.4693, 0.2726, 0.9081], ["Mg", 0.8426, 0.9456, 0.9391], ["O", 0.6545, 0.3424, 0.6351], ["O", 0.1895, 0.802, 0.6316], ["O", 0.0926, 0.0015, 0.7966], ["Mg", 0.1745, 0.954, 0.8309], ["O", 0.8657, 0.6761, 0.6332], ["Mg", 0.5598, 0.6896, 0.938], ["Pr", 0.8129, 0.6126, 0.8269], ["Pr", 0.5747, 0.9136, 0.7291], ["O", 0.8173, 0.1419, 0.9565], ["O", 0.7876, 0.1545, 0.6341], ["Mg", 0.4676, 0.9987, 0.7882], ["O", 0.4027, 0.9798, 0.7464], ["O", 0.3129, 0.3284, 0.8218], ["O", 0.0552, 0.9972, 0.6292], ["O", 0.323, 0.6018, 0.7961], ["Mg", 0.261, 0.4713, 0.828], ["Mg", 0.17, 0.9852, 0.9471], ["Mg", 0.5696, 0.5445, 0.712], ["O", 0.1565, 0.5706, 0.9072], ["Mg", 0.0496, 0.8462, 0.6533], ["O", 0.9004, 0.8665, 0.6775], ["Mg", 0.8177, 0.6287, 0.7608], ["Pr", 0.0723, 0.5067, 0.7825], ["O", 0.7754, 0.7427, 0.9237], ["Pr", 0.6623, 0.8778, 0.8692], ["O", 0.3331, 0.1608, 0.9609], ["O", 0.1313, 0.5012, 0.7363], ["O", 0.2899, 0.6216, 0.8543], ["O", 0.7224, 0.6918, 0.7893]]}, "definitions": "The barrier for holes is the channel's valence edge less the insulator's, and that for electrons is the insulator's conduction edge less the channel's. By our own rule, the glass's valence edge passes over one filled level for every 20 anions, which in oxides usually puts it 0.2 to 0.7 eV under the highest, and with nitrogen can put it further. Its conduction edge passes over up to as many empty levels that are spread over fewer than ten atoms.", "run_times": ["r²SCAN and HSE06 on the channel's crystal in our DFT code (4 atoms): 11 s on 16 vCPUs (Intel Xeon).", "melt, quench and vibrations of the glass with PET-MAD, 6 runs (108 atoms): 841 to 1,004 s each on 4 vCPUs (Intel Xeon).", "r²SCAN relaxation of the glass in our DFT code, 6 runs (108 atoms): 137 to 1,464 s each on 16 vCPUs (AMD EPYC, Intel Xeon).", "levels of the glass in our DFT code, once with HSE06 and twice with dielectric-dependent PBE0, 6 runs (108 atoms): 282 to 1,010 s each on 16 vCPUs (AMD EPYC, Intel Xeon).", "melt and quench of the insulator on the channel with PET-MAD, 10 runs (285 atoms): 1,352 to 2,229 s each on 16 vCPUs (AMD EPYC).", "r²SCAN relaxation of the stack in our DFT code, 10 runs (375 atoms): 516 to 1,928 s each on 16 vCPUs (AMD EPYC, Intel Xeon)."]}